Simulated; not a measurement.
{"formula": "VPd9In2", "space_group": "P4/mmm", "property": "magnetic moments under pressure", "method": {"name": "r²SCAN, from cells of slightly less and more volume with the shape and atoms relaxed, at 0 K", "program": "dft", "known_error": "In our tests of r²SCAN on three strongly magnetic metals, the net moment's fall with pressure was within 12% of the measured one in two of them, but three times too small in YFe₂, and in 29 crystals whose d ln m/d ln V was 1 or more, another meta-GGA found no magnetic order in half, and typically differed by a factor of two in the rest."}, "notes": ["The remaining notes are on the crystal's structure and ground state.", "r²SCAN can give a metal moments that are too large, or that the real one lacks, and can choose the wrong order."], "structure": {"cell": {"a": 3.94, "c": 11.959}, "sites": [["V", "1a", 0, 0, 0], ["Pd", "1c", 0.5, 0.5, 0], ["Pd", "2e", 0, 0.5, 0.5], ["Pd", "2h", 0.5, 0.5, 0.3275], ["Pd", "4i", 0, 0.5, 0.156], ["In", "2g", 0, 0, 0.3316]], "relaxed_in": "r²SCAN", "starting_structure": "a calculated one from the Alexandria database"}, "values": {"log_moment_slope_with_log_volume": 4.82, "hydrostatic_bulk_modulus_GPa": 163}, "ground_state": {"method": "r²SCAN", "program": "dft", "energy_above_hull_meV_per_atom": 8, "magnetic_order": "antiferromagnetic"}, "notes_on_the_results": {"notes": ["With 2% less and more volume (steps of 0.02 in ln V), and the shape and atoms relaxed, in the same magnetic order, the pressure changes by +3.45 and −3.08 GPa, which is a bulk modulus of 163 GPa. Each 1% of volume changes a by 0.30% and c by 0.39%.", "The integral of the spin density's size, which is 0.16 μB per atom, changes by −10.43% when squeezed and by +8.85% when stretched, so d ln m/d ln V is 4.82."]}, "run_times": {"this_property": ["r²SCAN relaxation in a fixed cell, 5 runs (24 atoms, 243 k-points, spin-polarised): from 59 s to 2.6 min (both of those: 3 steps) on 16 vCPUs, summing to 8.7 min."]}}